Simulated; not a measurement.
{"formula": "GaCl2F", "space_group": "Pnna", "property": "spin–orbit splittings at the band edges", "method": {"name": "r²SCAN with spin–orbit coupling", "program": "dft", "known_error": "In our tests on 11 semiconductors with no atom heavier than tellurium, r²SCAN's split-off energies were typically 5% under the measured ones (in Carrier and Wei, arXiv:cond-mat/0403409), while its gaps are usually too narrow, and its spin splittings have had only one test against measurement (Sakano et al., arXiv:1205.3005)."}, "notes": ["The bands, and so the gap, were made self-consistent with spin–orbit coupling, with no atom moved.", "The crystal has an inversion, which with time reversal keeps every level twofold, so no band's spins are split.", "Coordinates of k are in the reciprocal axes of the conventional cell.", "The remaining notes are on the crystal's structure and ground state.", "The gap of a halide in r²SCAN+rVV10 is typically 25 to 35% too narrow, by our tests."], "values": {"r²SCAN_gap_without_the_coupling_eV": 4.43, "r²SCAN_gap_with_the_coupling_eV": 4.43, "valence_top_at": "zone-boundary point k = (0.5, 0.5, 0.5)", "conduction_bottom_at": "Γ", "valence_spin_splitting_meV": 0, "valence_spin_splitting_coefficient_α_eV_Å": 0, "conduction_spin_splitting_meV": 0, "conduction_spin_splitting_coefficient_α_eV_Å": 0}, "structure": {"cell": {"a": 5.857, "b": 4.535, "c": 14.476}, "sites": [["Ga", "4c", 0.25, 0, 0.1602], ["Cl", "8e", -0.0123, 0.2495, 0.0994], ["F", "4d", 0.3807, 0.25, 0.25]], "relaxed_in": "r²SCAN+rVV10", "starting_structure": "a calculated one from the Alexandria database"}, "ground_state": {"method": "r²SCAN+rVV10", "program": "dft", "energy_above_hull_meV_per_atom": 57, "magnetic_order": "none"}, "notes_on_the_results": {"notes": ["Without the coupling, neither edge is a threefold level that lies clear of the other bands, so no split-off energy is given."]}, "run_times": {"this_property": ["r²SCAN single point, 2 runs (16 atoms): 16 s (24 k-points) and 32 s (100 k-points) on 4 vCPUs (Intel Xeon).", "r²SCAN single point with band energies (16 atoms, 24 k-points, bands at 57 k-points): 17 s on 16 vCPUs (Intel Xeon).", "r²SCAN single point with band energies (16 atoms, 24 k-points, bands at 14 k-points): 22 s on 4 vCPUs (Intel Xeon).", "r²SCAN+SOC single point with band energies (16 atoms, 24 k-points, with a search for the band edges over many further k-points): 19 s on 16 vCPUs (Intel Xeon).", "Together these used 14 vCPU-minutes."]}}